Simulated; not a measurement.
{"formula": "NdAlGe", "space_group": "I4_1md", "property": "the elastic constants, and the bulk, shear and Young's moduli, in a hybrid", "method": {"name": "small strains in a hybrid, starting from the crystal as relaxed in PBE0", "program": "dft", "run_in": "PBE0", "as_run": ["The DFT code strained the relaxed crystal in PBE0. Its stresses are corrected for a coarse k-mesh by runs of r²SCAN. r²SCAN has next to no gap there, so a second coarse mesh checks that correction. With unscreened exchange a metal's shear constants may be further off."], "in_general": "The crystal is strained slightly along each independent direction, in the hybrid that relaxed it and its own magnetic order. Each cell's atoms are relaxed on a coarse k-mesh, and r²SCAN's change of stress on a fine one corrects for that, except in a magnetic or correlated insulator, or where a strain nearly closes r²SCAN's gap. The moduli are Hill's means at 0 K. The DFT code relaxes the crystal and each strained cell's atoms, and gives the stresses. Our own scripts combine them and fit the constants.", "caveats": ["Those differ slightly, which adds to the error of any difference between the runs, and can by itself fail a check.", "Our PAW files hold the 4f electrons of Nd in the core, as those of a trivalent ion, so its 4f moments and levels are left out unless a method treats that shell by name."]}, "caution": "Some of these results are doubtful; see the notes after them.", "structure": {"cell": {"a": 4.253, "c": 14.641}, "sites": [["Nd", "4a", 0, 0, 0], ["Al", "4a", 0, 0, 0.4162], ["Ge", "4a", 0, 0, 0.5821]], "relaxed_in": "PBE0", "starting_structure": "a calculated one from the Materials Project"}, "values": {"bulk_modulus_in_GPa": 86, "shear_modulus_in_GPa": 61, "Young's_modulus_in_GPa": 147}, "notes_on_the_results": {"notes": ["The DFT code strained the relaxed crystal in PBE0. Its stresses are corrected for a coarse k-mesh by runs of r²SCAN. r²SCAN has next to no gap there, so a second coarse mesh checks that correction. With unscreened exchange a metal's shear constants may be further off.", "Elastic constants in GPa (atoms relaxed under strains of about 2%, x along a and y in the plane of a and b): C₁₁ = 133, C₁₂ = 56.8, C₁₃ = 49.3, C₃₃ = 201, C₄₄ = 66.1, C₆₆ = 75.4.", "A polycrystal, by Hill's mean: bulk modulus 85.5 GPa, shear modulus 60.6 GPa, Young's modulus 147 GPa, Poisson's ratio 0.21.", "With 243 k-points on the coarse mesh in place of 147, the bulk and shear moduli are 85.2 and 62.4 GPa, and single strains' stiffnesses move by up to 13%.", "Held at PBE0's lattice and not its own, and with its atoms relaxed, r²SCAN gives a bulk modulus of 85.8 GPa and a shear modulus of 59.9 GPa."], "on_the_method": {"caveats": ["With 243 k-points on the coarse mesh in place of 147, the bulk and shear moduli are 85.2 and 62.4 GPa, and single strains' stiffnesses move by up to 13%."]}}, "run_times": {"this_calculation": ["r²SCAN relaxation in a fixed cell for the elastic constants, 5 runs (6 atoms, 16×16×16 k-mesh): from 27 s (3 steps) to 3.1 min (5 steps) on 16 vCPUs, summing to 9.7 min.", "PBE0 relaxation in a fixed cell for the elastic constants, 4 runs (6 atoms, 147 k-points): from 2.9 min (4 steps) to 6.5 min (7 steps) on 16 vCPUs (AMD EPYC), summing to 18 min.", "r²SCAN single point for the elastic constants, 8 runs (6 atoms): from 7 s (147 k-points) to 10 s (243 k-points) on 4 vCPUs (AMD EPYC), summing to 66 s.", "r²SCAN single point for the elastic constants, 4 runs (6 atoms, 16×16×16 k-mesh): 16 to 38 s each on 16 vCPUs (AMD EPYC), summing to 1.8 min.", "PBE0 single point for the elastic constants, 4 runs (6 atoms, 243 k-points): 1.7 to 3.5 min each on 16 vCPUs (AMD EPYC), summing to 9.9 min.", "Together these used 11 vCPU-hours."]}}